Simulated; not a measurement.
{"formula": "TbRu2P2", "space_group": "I4/mmm", "property": "electric field gradients and quadrupole couplings", "method": {"name": "r²SCAN", "program": "our DFT code", "known_error": "In our tests on 74 crystals, 83 quadrupole couplings of various elements lay typically 10% from the measured ones, and within 25% four times in five, though small ones can be far off."}, "notes": ["The gradients are for atoms at rest. Vzz is the tensor's principal value of largest size. A coupling is the size of eQVzz/h, for the isotope's tabulated quadrupole moment Q (Stone, IAEA, INDC(NDS)-0833, 2021).", "In our tests on five metals of lanthanides with 4f in the core, each relaxed in both codes, our DFT code's and VASP's gradients at atoms other than the lanthanide and Pt differed by up to a quarter, and small ones and their asymmetries by more.", "Any hyperfine field from the 4f moments of Tb is left out.", "The remaining notes are on the crystal's structure and ground state.", "Tb is calculated as trivalent, with its 4f electrons held in the core, so their moment and levels are left out. Its PAW file is pslibrary's, regenerated with an added f projector that was set by agreement with VASP."], "caution": "Some of these results are doubtful; see the notes after them.", "structure": {"cell": {"a": 4.033, "c": 9.575}, "sites": [["Tb", "2a", 0, 0, 0], ["Ru", "4d", 0, 0.5, 0.25], ["P", "4e", 0, 0, 0.3739]], "relaxed_in": "r²SCAN", "starting_structure": "a calculated one from the Materials Project"}, "values": {"sites": {"Tb": {"Vzz_1e21_V_per_m2": null}, "Ru": {"Vzz_1e21_V_per_m2": 0.43, "asymmetry": 0.0, "Vzz_axis": "along c", "isotope": "101Ru", "quadrupole_coupling_size_MHz": 4.73, "highest_NQR_line_MHz": 1.42}, "P": {"Vzz_1e21_V_per_m2": 4.1, "asymmetry": 0.0}}}, "ground_state": {"method": "r²SCAN", "program": "our DFT code", "energy_above_hull_meV_per_atom": 0, "magnetic_order_without_4f_moments": "none"}, "notes_on_the_results": {"notes": ["In 10²¹ V/m², Vzz comes out as −8.19 (asymmetry 0.00) at Tb. That isn't given as a value, since the 4f electrons are frozen as a round shell, which leaves out their own gradient.", "At Ru, a coarser mesh of k-points changes the gradient by 6%.", "By Löwdin's projections, Ru's d orbitals hold 7.54 electrons, and dxy + dx²−y² − (dxz + dyz)/2 − dz² is −0.16, with z along the axis of Vzz. These counts move charge from anions to cations, so they compare only between sites with like neighbours, and to about 0.03 electron. A positive imbalance makes Vzz more positive, but uneven p orbitals, which aren't counted, often outweigh it.", "At P, a coarser mesh of k-points may change the gradient by up to a quarter, or by 0.04 × 10²¹ V/m² where it is small."]}, "run_times": {"this_property": ["Our DFT code, r²SCAN single point with electric field gradients, 2 runs (5 atoms): 16 s (3,087 k-points) and 21 s (4,800 k-points) on 4 vCPUs (AMD EPYC).", "Our DFT code, r²SCAN single point (5 atoms, 1,152 k-points): 11 s on 4 vCPUs (AMD EPYC).", "Together these used 3.2 vCPU-minutes."]}}